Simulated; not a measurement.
{"formula": "La4GeTe3", "space_group": "I4/mmm", "property": "plasma frequency and Fermi velocity", "method": {"name": "r²SCAN+rVV10", "program": "The DFT code and BoltzTraP2 26.3.1", "known_error": "In our tests on 28 metals, its plasma frequencies missed the measured ones by 13% in the median and were mostly too high, most of all in the magnets Fe and FeSn, at 1.7 and 2.6 times the measured."}, "notes": ["BoltzTraP2 interpolated the bands from 84 irreducible k-points. The sums over the Fermi surface are at 300 K, without spin–orbit coupling. The plasma frequency is Drude's, unscreened. All electrons are taken to have one mean free path λ, which isn't calculated. Correlations that make electrons heavier are left out."], "structure": {"cell": {"a": 6.417, "c": 12.852}, "sites": [["La", "4c", 0, 0.5, 0], ["La", "4e", 0, 0, 0.2365], ["Ge", "2a", 0, 0, 0], ["Te", "2b", 0, 0, 0.5], ["Te", "4d", 0, 0.5, 0.25]], "relaxed_in": "r²SCAN+rVV10", "starting_structure": "a calculated one from the Alexandria database"}, "values": {"plasma_frequency_eV": 3.47, "rms_fermi_velocity_1e5_m_per_s": 5.86, "resistivity_times_mean_free_path_1e-16_ohm_m2": 24.7, "lowest_plasma_frequency_eV": 3.18, "highest_plasma_frequency_eV": 3.6, "resistivity_times_mean_free_path_along_best_axis_1e-16_ohm_m2": 23.0, "resistivity_times_mean_free_path_along_worst_axis_1e-16_ohm_m2": 29.3}, "ground_state": {"method": "r²SCAN+rVV10", "program": "dft", "energy_above_hull_meV_per_atom": 23, "magnetic_order": "none"}, "notes_on_the_results": {"notes": ["The plasma frequency is 3.60 eV in the ab plane and 3.18 along c, with a root mean square of 3.47. On their own k-mesh, these sums have 0.44 states per eV and atom at the Fermi level.", "The resistivity times λ is 23.0 × 10⁻¹⁶ Ω m² in the ab plane and 29.3 along c, with a harmonic mean of 24.7.", "The remaining notes are on the crystal's structure and ground state.", "Another structure of this formula, one from OQMD in space group Cmmm, lies 20 meV per atom below the crystal."]}, "run_times": {"this_property": ["r²SCAN+rVV10 single point with band energies (8 atoms, 200 k-points, bands at 38 k-points): 17 s on 4 vCPUs (AMD EPYC).", "r²SCAN+rVV10 single point with band energies, 2 runs (8 atoms, 200 k-points): 10 s (bands at 84 k-points) and 22 s (bands at 320 k-points) on 16 vCPUs (AMD EPYC).", "BoltzTraP2, band interpolation and Boltzmann transport, 2 runs (8 atoms, 4 bands): 4 s (38 irreducible k-points) and 4 s (84 irreducible k-points) on 4 vCPUs (AMD EPYC).", "Together these used 10 vCPU-minutes."]}}